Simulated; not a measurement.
{"formula": "Sr2Al2O5", "space_group": "Ima2", "property": "point defect", "of": {"defect": "Mg on Al's site", "site": ["Al", "4a", 0, 0, 0.4963]}, "method": {"name": "r²SCAN supercell at one k-point, searched from several starting structures in PBEsol, corrected for its size, and set against HSE06's band edges", "program": "VASP 6.6.1, with our DFT code for the band edges and the permittivity, and pydefect 0.10.1 for the correction", "known_error": "Twenty-four acceptors' levels were 0.26 eV from measured ones on average, and mostly too deep, and localised holes were up to 0.8 eV too deep; formation energies were 0.5 eV off for Schottky and Frenkel pairs, nearly all in halides, and a like calculation of neutral oxygen vacancies was 0.8 eV off."}, "notes": ["Charges from +1 to −1 were calculated, in a supercell of 90 atoms whose images lie 11.4 Å apart. There, at one mean-value k-point, away from Γ, VASP relaxed eleven defect structures with PBEsol, and then, with r²SCAN, the best at each charge that the defect held. A relaxation stops, often at its first step in the second functional, once it is predicted to gain under 4 meV more in the first or 8 meV in the second, and that gain is counted. One that runs out of steps may have up to 50 meV left. The size correction (after Kumagai and Oba) uses a static permittivity of 11 to 21 by axis. Of two sites it is on the one that is lowest at a charge of −1, by 0.78 eV in PBEsol. Its other charges were started only there, and on another site its levels may differ.", "The remaining notes are on the crystal's structure and ground state.", "The gap in r²SCAN is typically 20 to 30% too narrow, by our tests."], "caution": "Some of these results are doubtful; see the notes after them.", "structure": {"cell": {"a": 14.867, "b": 5.547, "c": 5.423}, "sites": [["Sr", "8c", 0.1116, 0.0122, 0], ["Al", "4a", 0, 0, 0.4963], ["Al", "4b", 0.25, 0.572, 0.0237], ["O", "4b", 0.25, 0.6739, 0.33], ["O", "8c", 0.0072, 0.7478, 0.2474], ["O", "8c", 0.1414, 0.0489, 0.4858]], "relaxed_in": "r²SCAN", "starting_structure": "a calculated one from the Alexandria database"}, "values": {"host_band_gap_eV": 4.57, "stable_charges": [0, -1], "further_charges_may_be_stable": true, "transition_levels": [{"charges": "0/-1", "above_valence_band_eV": 1.16, "below_conduction_band_eV": 3.41, "kind": "hole localised at the defect"}], "formation_energy_with_fermi_level_at_valence_band_top_eV": {"+1": 0.48, "0": -0.14, "-1": 1.02}, "formation_energy_with_fermi_level_in_mid_gap_eV": -1.26, "growth_for_these_energies": {"favours_the_defect": "most", "chemical_potentials_from_elements_at_0_K_eV": {"Mg": -4.85, "Al": -7.05}, "in_equilibrium_with": ["the phases into which the crystal would decompose, in its place", "O₂ gas at 1000 K and 1 bar", "solid Sr₃Al₄O₉ (structure by analogy)", "solid Sr₁₀Al₆O₁₉ from the Materials Project", "solid MgO from the Materials Project"]}, "unpaired_electrons": {"0": 1, "-1": 0}, "capture_of_a_carrier": {"charge_before": 0, "captures": "electron", "zero_phonon_line_eV": 3.41, "relaxation_energy_eV": 1.29, "mean_phonon_energy_meV": 65, "huang_rhys_factor": null, "classical_barrier_to_nonradiative_capture_eV": 0.88, "emission_peak_if_radiative_eV": 2.12, "emission_width_at_300_K_eV": 0.74}}, "ground_state": {"method": "r²SCAN", "program": "our DFT code", "energy_above_hull_meV_per_atom": 52, "magnetic_order": "none"}, "notes_on_the_results": {"notes": ["Its formation energy is below zero at every Fermi level, so either the crystal takes up this defect in bulk, or a competing phase that would limit it isn't listed.", "Aligned by the mean electrostatic potential, HSE06's valence-band top lies 0.83 eV below r²SCAN's, and its conduction-band bottom 0.19 eV above r²SCAN's, whose gap is 3.55 eV with the supercell's settings. Unless it is said below, a deep level stays put while those edges move, so its depth changes by that edge's shift.", "At the level (0/−1) the hole is localised on a pair of O that were 2.67 Å apart. Its energy is taken from the orbital that it empties, in the distorted cell with that orbital filled, since r²SCAN would spread it out, and moves with the valence-band top from r²SCAN to HSE06. It isn't known whether the defect can turn positive, since no starting structure put a second hole into the first one's distortion.", "At a charge of −1, it has 6 O at 2.06 to 2.28 Å, where Al had 6 O at 1.94 to 2.12 Å. At a charge of 0 the defect has the localised hole. It is shared by two O, which close from 2.67 to 2.33 Å and hold 42% of its orbital each. Farther out, one O at 2.95 Å moves most, by 0.57 Å.", "At a charge of +1 it or the atoms near it can rearrange, but the best such structure that was found misses being stable by 0.61 eV where it comes nearest: it has 5 O at 1.91 to 1.98 Å, where Al had 6 O at 1.94 to 2.12 Å (of which 1 O is now 3.85 Å away), and lies 0.7 Å off the site, and one O atom has moved 1.5 Å away from the defect's site, and two O have formed a bond of 1.56 Å.", "These energies put the crystal 52 meV per atom above its competing phases of other formulas, so it is taken as level with them, which narrows the chemical potentials' range or fixes them.", "At a charge of 0 the defect can capture an electron from the conduction-band bottom, which frees 3.41 eV. The atoms then move, by 5.5 amu^½ Å in mass-weighted distance, and give 1.29 eV to phonons, so the emission peaks at 2.12 eV. Of that relaxation, 0.40 eV is the correction for the cell's size, mostly for the ions' polarisation beyond it. The motion and its forces are only those within the cell. By the forces that set off that motion, the phonons' mean energy is 65 meV, and so the Huang–Rhys factor is 20. That makes the band 0.68 eV wide at half its height in the cold, and 0.74 eV at 300 K. The two states' parabolas cross 0.88 eV up, which is the classical barrier to capture without light. Any error in HSE06's gap passes into these energies. Stiff modes rule the phonons' mean energy, and far softer ones the atoms' motion, so that Huang–Rhys factor can't be trusted. The electron is taken from its band's edge, though by this method it first traps itself in this crystal, by perhaps 0.60 eV, which would lower the zero-phonon line by as much. In our tests in GaN, this method's emission peaks were 0.15 to 0.9 eV too low.", "By this method a hole also traps itself in the perfect crystal, by 0.48 eV, so no more than the rest of its depth binds it to the defect.", "O₂ is taken as no richer than at 1000 K and 1 bar, and all else is at 0 K. With the Fermi level less than 3.55 eV below the conduction-band bottom its energy is below zero, so it would form until it had pushed the Fermi level back. No growth is in equilibrium with so unstable a crystal. Its own atoms' chemical potentials are on average 0.05 eV higher than those that are used, and one element's may be many times that, which would shift the formation energies, but not the levels.", "Only the nearest neighbours are listed, so longer bonds may be left out. HSE06 often makes so wide a gap too narrow, by a few tenths of an eV or, in the widest, by over 2 eV, so levels may lie further from one edge or both than is given, and one just inside the true gap may be missed. The edges' error also passes into the formation energies of charged states, and of those with a shallow or localised carrier."]}, "run_times": {"this_property": ["Our DFT code, r²SCAN single point (18 atoms, 36 k-points): 7 s on 4 vCPUs (AMD EPYC 9R45).", "Our DFT code, HSE06 single point (18 atoms, 32 k-points): 43 s on 16 vCPUs (Intel Xeon).", "Our DFT code, r²SCAN single point with band energies (18 atoms, 128 k-points, bands at 4 k-points): 37 s on 4 vCPUs (Intel Xeon Platinum 8259CL).", "Our DFT code, r²SCAN DFPT Γ-point phonons, permittivity and Born charges with their ground state (18 atoms, 36 k-points, further k-points of its own for the field's response): 77 s on 4 vCPUs (AMD EPYC).", "pydefect, finite-size charge corrections, 15 runs: 2 to 4 s each on 4 vCPUs (AMD EPYC), summing to 40 s.", "Its runs, timed or not, include those on the perfect crystal, and any on an element, but not those behind its hull of competing phases."]}}